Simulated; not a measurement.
{"formula": "K4Ac3US8", "space_group": "R-3m", "property": "band gap", "method": {"name": "HSE06, without phonons or spin–orbit coupling", "program": "dft", "known_error": "We have no test on such magnets, and in our tests on four magnetic dioxides of actinides HSE06 missed the measured gap by 0.3 eV on average."}, "notes": ["Spin–orbit coupling, which is left out, splits a partly filled f shell, and may change this gap markedly.", "The remaining notes are on the crystal's structure and ground state.", "A partly filled 5f shell has several states in r²SCAN, and a calculation can end in one that is up to 0.1 eV per atom above the lowest, with another gap and another ranking of the magnetic orders.", "The ground state's moments on uranium are the spins alone, without the orbital moments that spin–orbit coupling brings. The real moments on uranium, and their order, may be quite different, or they may vanish.", "r²SCAN puts the filled 5f levels of uranium too high and the empty ones too low, so the real gap may be much wider than r²SCAN's.", "r²SCAN+rVV10 can choose the wrong magnetic order, or give one to a crystal that really has none."], "caution": "The crystal's structure or ground state is in some doubt; see the notes after the results.", "values": {"band_gap_eV": 1.34, "gap_type": null, "least_direct_gap_eV": null, "band_gap_with_spin_orbit_eV": null}, "structure": {"cell": {"a": 8.691, "c": 21.868}, "sites": [["K", "3a", 0, 0, 0], ["K", "9e", 0.5, 0, 0], ["Ac", "9d", 0.5, 0, 0.5], ["U", "3b", 0, 0, 0.5], ["S", "6c", 0, 0, 0.2404], ["S", "18h", 0.1605, 0.8395, 0.5714]], "relaxed_in": "r²SCAN+rVV10", "starting_structure": "a calculated one from the Alexandria database"}, "ground_state": {"method": "r²SCAN+rVV10", "program": "dft", "energy_above_hull_meV_per_atom": 12, "band_gap_eV": 0.5, "band_gap_with_spin_orbit_eV": 0.38, "magnetic_order": "antiferromagnetic", "kind_of_order_is_decided_in_this_method": false}, "notes_on_the_results": {"notes": ["Whether the gap is direct is left open, since the calculated cell, of 32 atoms, is nearly 8 copies of a smaller one, whose bands it folds together.", "HSE06 with spin–orbit coupling isn't set up here for magnets. The change that the coupling makes in r²SCAN+rVV10 would leave a gap of 1.22 eV, but what it does to this partly filled shell there needn't hold in HSE06.", "The remaining notes are on the crystal's structure and ground state.", "The magnetic order is undecided, since the lowest states are too close to rank with confidence. The spins lie 8.7 Å or more apart and hardly couple, so they would be paramagnetic at all but the lowest temperatures.", "The gap depends on the order: in r²SCAN+rVV10 and on the same k-points, another state, with a net moment of 3.0 μB per formula unit, has a gap that is 0.09 eV narrower.", "The ground state's band edges weren't searched for again with spin–orbit coupling, so its gap with that may be too wide."]}, "run_times": {"this_property": ["HSE06 single point, 2 runs (32 atoms, 4 k-points, spin-polarised): 8.0 to 13 min each on 32 vCPUs (Intel Xeon).", "PBEsol+U single point, with its SCF unconverged, 2 runs (32 atoms, 4 k-points, spin-polarised): 6.6 to 9.6 min each on 4 vCPUs (Intel Xeon).", "PBEsol+U single point (32 atoms, 4 k-points, spin-polarised): 5.7 min on 16 vCPUs (Intel Xeon).", "PBEsol+U single point (32 atoms, 4 k-points, spin-polarised): 88 s on 4 vCPUs (Intel Xeon).", "PBEsol+U search for the lowest filling of the orbitals (32 atoms, 4 k-points, spin-polarised, light settings): 13 min on 4 vCPUs (Intel Xeon).", "Together these used 15 vCPU-hours."]}}